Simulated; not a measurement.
{"formula": "La6Si2AsTe3", "space_group": "C2/m", "property": "electric field gradients and quadrupole couplings", "method": {"name": "r²SCAN+rVV10", "program": "dft", "known_error": "In our tests on 74 crystals, 83 quadrupole couplings of various elements lay typically 10% from the measured ones, and within 25% four times in five, though small ones can be far off."}, "notes": ["The gradients are for atoms at rest. Vzz is the tensor's principal value of largest size. A coupling is the size of eQVzz/h, for the isotope's tabulated quadrupole moment Q (Stone, IAEA, INDC(NDS)-0833, 2021). A site's number counts its element's sites in the structure's order.", "Spin–orbit coupling is left out, which can move the gradients at and beside Te. In our tests it moved some heavy elements' by next to nothing, and Bi's in Bi₂Se₃ by over half."], "caution": "Some of these results are doubtful; see the notes after them.", "structure": {"cell": {"a": 19.69, "b": 4.458, "c": 9.059, "beta": 104.5}, "sites": [["La", "4i", 0.1622, 0, 0.0996], ["La", "4i", 0.1725, 0, 0.5689], ["La", "4i", 0.4928, 0, 0.7622], ["Si", "4i", 0.3343, 0, 0.6686], ["As", "2a", 0, 0, 0], ["Te", "2c", 0, 0, 0.5], ["Te", "4i", 0.3345, 0, 0.1664]], "relaxed_in": "r²SCAN+rVV10", "starting_structure": "a guess, made by putting other elements into a known structure and scaling its cell"}, "values": {"sites": {"La1": {"Vzz_1e21_V_per_m2": 2.73, "asymmetry": 0.25, "isotope": "139La", "quadrupole_coupling_size_MHz": 13.6, "highest_NQR_line_MHz": 2.9}, "La2": {"Vzz_1e21_V_per_m2": 0.74, "asymmetry": 0.5, "isotope": "139La", "quadrupole_coupling_size_MHz": 3.67, "highest_NQR_line_MHz": 0.766}, "La3": {"Vzz_1e21_V_per_m2": -2.99, "asymmetry": 0.08, "isotope": "139La", "quadrupole_coupling_size_MHz": 14.9, "highest_NQR_line_MHz": 3.19}, "Si": {"Vzz_1e21_V_per_m2": 0.4, "asymmetry": 0.01}, "As": {"Vzz_1e21_V_per_m2": 1.32, "asymmetry": 0.62, "Vzz_axis": "at 57° to its shortest bond (to La)", "isotope": "75As", "quadrupole_coupling_size_MHz": 9.95, "highest_NQR_line_MHz": 5.28}, "Te1": {"Vzz_1e21_V_per_m2": -1.07, "asymmetry": 0.6}, "Te2": {"Vzz_1e21_V_per_m2": -0.59, "asymmetry": 0.28}}}, "ground_state": {"method": "r²SCAN+rVV10", "program": "dft", "energy_above_hull_meV_per_atom": 4, "magnetic_order": "none"}, "notes_on_the_results": {"notes": ["By Löwdin's projections, As's p orbital along the axis of Vzz holds 1.34 electrons, and the two across it 1.32 each on average. These counts move charge from anions to cations, so they compare only between sites with like neighbours, and to about 0.03 electron. In our tests an imbalance of under 0.2 electron followed the gradient poorly.", "At La1, La2, La3, Si, Te1 and Te2, a coarser mesh of k-points may change the gradient by up to a quarter, or by 0.04 × 10²¹ V/m² where it is small."]}, "run_times": {"this_property": ["r²SCAN+rVV10 single point with electric field gradients, 2 runs (12 atoms): 19 s (525 k-points) and 20 s (270 k-points) on 16 vCPUs (AMD EPYC).", "r²SCAN+rVV10 single point (12 atoms, 270 k-points): 33 s on 16 vCPUs (AMD EPYC).", "Together these used 19 vCPU-minutes."]}}